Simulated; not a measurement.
{"material": "amorphous SiO₂/largely crystalline HfO₂ with an oxide layer of 50% P and 50% W", "family": "dipole layers between amorphous silica and largely crystalline hafnia", "design": {"dopant": "W", "codopant": "P", "share": 50}, "added_cations_1e14_per_cm2": {"P": 3.63, "W": 3.63}, "method": "Learned potentials made this structure. NEP89 quenched the two films, and PET-MAD relaxed them, and then, with every mass set to 25 u, melted the middle of the stack at 5000 K, held it at 3200 K for 4.5 ps, cooled it to 1400 K in 9 ps and then to 100 K, and relaxed it. r²SCAN at 500 eV (PAW, Γ point, dipole correction) then relaxed it for up to 12 steps, towards 0.12 eV/Å. Atoms tagged 0 stayed where the potentials put them, and those tagged 2 moved as one body. The undoped stacks' and crystalline oxides' values were calculated beforehand in the DFT code, with the same PAW files. A threshold shift is the vacuum step of a blank, which is the same stack with a layer of HfO₂, less this stack's. In trials with P alone, no chain of bonds joined the silica to the hafnia in 3 of 16 cells. The shift of such a cell is that of two separate faces with the oxide between them, and not of a bonded gate stack.", "check_against_measurements": "This method missed its check: for six elements, differences between mean shifts were 0.32 V off, where 0.25 was allowed and predicting no change gives 0.44. That supports a large change's direction, and not its size. The other quantities are unchecked. No measured shift was compared for P. No measured shift was compared for W.", "limits": "There is no silicon channel, gate metal or fixed charge, and the layer was put at the interface by hand. The potentials have no explicit long-range electrostatics. PET-MAD's energies favour large dipoles more than r²SCAN's do, so it probably exaggerates differences between layers. The slab's free faces can set its gap. The melt's height is fixed by an assumed volume for each oxide, which the added thickness mostly repeats.", "note": "This is one small glass. Its step scatters from glass to glass by 0.6 to 1.2 V, depending on the layer, so only the mean of many is a prediction. A state's shares are as the DFT code divides it among the atoms, and another division would give other shares.", "zero_of_the_shifts": "The blank only adds HfO₂ to HfO₂, which should shift nothing, yet its vacuum step lies 0.26 ± 0.05 V from that of the stack with no layer, for an unknown cause. So the zero of these shifts is unsure by about that much, and those from the blank were mostly more negative than the measured ones.", "threshold_shift_of_all_cells_V": {"mean": -0.335, "standard_error": 0.097, "cells": 124, "mean_from_the_stack_with_no_layer": -0.058}, "r2SCAN": {"vacuum_step_hafnia_less_silica_eV": -0.776, "slab_gap_eV": 2.492, "highest_filled_state_shares": {"O": 0.96, "Si": 0.0, "Hf": 0.04, "P": 0.0, "W": 0.0}, "lowest_empty_state_shares": {"O": 0.36, "Si": 0.01, "Hf": 0.0, "P": 0.01, "W": 0.61}, "threshold_shift_V": -1.152, "largest_force_left_eV_per_angstrom": 0.111, "dopants": {"P": {"effective_coordination_number": 3.94, "oxygen_bond_angstrom": 1.537, "share_of_its_oxygens_on_Si": 0.06, "share_of_its_oxygens_on_Hf": 0.62}, "W": {"effective_coordination_number": 4.53, "oxygen_bond_angstrom": 1.843, "share_of_its_oxygens_on_Si": 0.18, "share_of_its_oxygens_on_Hf": 0.18}}, "Si_O_Si_bridges": 46, "oxygens_on_one_Si": 4, "O_O_bonds": 0}, "structure_from_the_learned_potentials": {"cell_angstrom": [10.5, 10.5, 31.0], "elements": "O O O O Si O O Si Si Si O O Si O O O O Si Si O O O O O Si Si O Si O O O O O Si Si Si O Si Si Si Si O O O O O O Si O O O O O O O O O O Si Si Si O O Si O O Si O O O Si O O O O O Hf O O Hf O O O O Hf O O O O O O O Hf O Hf O Hf O O Hf O O Hf Hf Hf Hf O Hf Hf O O Hf O O Hf O O O O O O Hf Hf O Hf O O O O O Hf Hf Hf O O Hf O Hf O O Hf O O O O P O O O O O W O O P P O P O O W O W O O W O O O O O O O O", "tags": "101101000001100010010001011001010111111110001101100101011110111010010001211112222122122111112211122211121112211212122121211121121212222212211222111111111111111111111111111111", "positions_angstrom": [[1.704, 6.9, 10.817], [8.428, 9.501, 7.583], [1.244, 2.305, 9.747], [0.781, 9.489, 16.591], [6.46, 1.243, 6.106], [8.492, 7.348, 11.816], [7.334, 5.438, 5.823], [0.918, 10.482, 6.62], [5.293, 10.36, 8.351], [8.407, 6.592, 6.282], [3.147, 2.494, 6.189], [9.368, 4.96, 12.694], [7.335, 8.359, 11.342], [2.041, 4.934, 6.16], [6.105, 4.55, 8.073], [6.341, 0.931, 7.699], [5.359, 10.368, 9.971], [0.314, 2.493, 8.433], [7.405, 8.448, 8.278], [1.675, 9.485, 10.369], [0.814, 1.424, 7.343], [8.409, 8.034, 5.451], [5.873, 8.886, 7.89], [4.89, 5.271, 10.283], [0.693, 5.272, 7.027], [6.376, 0.391, 11.141], [5.5, 1.283, 12.132], [3.574, 0.929, 6.234], [9.287, 2.164, 8.826], [4.998, 2.741, 9.955], [3.861, 0.274, 7.71], [3.057, 1.936, 11.565], [2.281, 0.068, 5.722], [0.371, 9.439, 9.39], [4.724, 7.787, 12.643], [10.113, 4.242, 11.438], [4.745, 3.743, 12.412], [0.542, 6.57, 9.714], [9.048, 1.496, 10.237], [8.144, 6.012, 12.643], [2.024, 8.362, 11.48], [7.872, 6.982, 7.774], [10.147, 10.115, 5.672], [5.003, 0.852, 5.436], [7.186, 9.804, 12.039], [10.208, 7.959, 9.565], [0.218, 3.897, 7.692], [4.572, 2.434, 11.518], [1.163, 8.543, 12.854], [9.927, 5.966, 6.256], [1.153, 6.205, 8.255], [5.894, 7.687, 11.517], [7.592, 0.254, 5.446], [3.535, 8.604, 11.941], [3.555, 4.084, 8.2], [7.502, 1.266, 10.433], [4.342, 6.221, 12.776], [6.817, 5.285, 12.151], [1.554, 2.378, 11.342], [6.264, 4.364, 6.441], [5.204, 5.188, 11.885], [9.888, 0.079, 10.071], [10.099, 5.328, 10.223], [4.898, 4.13, 9.114], [9.378, 2.803, 11.214], [6.743, 2.852, 5.992], [3.355, 4.049, 6.574], [1.166, 3.905, 11.762], [0.94, 9.397, 7.824], [4.732, 4.597, 5.886], [8.635, 9.6, 5.974], [7.613, 8.649, 9.819], [4.517, 9.494, 23.748], [0.696, 1.418, 12.363], [1.625, 0.733, 18.226], [5.908, 7.95, 21.634], [8.324, 4.002, 19.017], [7.286, 0.748, 25.508], [1.988, 9.492, 23.542], [0.746, 2.494, 25.13], [7.285, 7.75, 25.52], [8.153, 5.844, 19.837], [7.285, 4.243, 25.514], [4.842, 4.248, 25.556], [3.562, 0.21, 18.902], [4.842, 7.742, 25.559], [4.521, 2.496, 23.743], [8.746, 2.317, 19.956], [8.406, 0.667, 21.875], [7.989, 4.303, 21.949], [3.601, 2.162, 19.65], [8.444, 7.536, 21.843], [5.99, 2.495, 25.137], [9.764, 9.494, 23.751], [4.399, 4.185, 19.727], [0.862, 3.681, 20.827], [7.263, 2.436, 21.469], [4.843, 0.747, 25.559], [7.236, 6.003, 23.559], [5.989, 9.494, 25.14], [9.692, 0.191, 18.118], [3.04, 7.936, 21.906], [9.588, 0.405, 20.171], [0.74, 5.995, 25.133], [2.366, 2.382, 21.366], [1.777, 9.591, 21.518], [2.006, 0.344, 14.512], [3.402, 7.745, 24.028], [5.985, 5.996, 25.14], [0.812, 0.946, 21.008], [7.8, 9.763, 19.735], [8.649, 7.746, 24.041], [5.846, 1.109, 21.546], [7.235, 9.496, 23.555], [6.954, 6.107, 21.499], [4.519, 5.997, 23.74], [10.098, 4.248, 25.561], [2.824, 8.644, 15.074], [2.039, 7.748, 25.506], [5.096, 9.684, 19.895], [9.765, 5.998, 23.747], [9.697, 7.28, 20.254], [6.634, 9.822, 21.407], [3.145, 0.596, 21.929], [3.405, 4.246, 24.025], [9.28, 2.434, 14.423], [3.613, 3.919, 21.664], [1.992, 2.497, 23.542], [9.342, 7.929, 18.518], [2.039, 4.242, 25.499], [4.276, 7.845, 20.373], [3.407, 0.745, 24.025], [8.653, 4.247, 24.04], [10.098, 0.746, 25.559], [9.768, 2.498, 23.747], [0.744, 9.492, 25.132], [10.431, 9.082, 20.83], [8.656, 0.746, 24.037], [2.038, 0.743, 25.496], [6.228, 7.393, 18.436], [7.625, 8.717, 17.925], [1.989, 6.001, 23.546], [10.096, 7.743, 25.564], [7.241, 2.501, 23.553], [4.743, 0.39, 14.838], [4.985, 6.667, 17.7], [3.931, 9.927, 17.18], [1.466, 3.024, 14.465], [5.135, 5.144, 17.926], [10.175, 10.208, 14.322], [8.058, 6.639, 14.148], [1.118, 9.077, 14.648], [9.409, 5.37, 15.727], [4.927, 7.186, 16.299], [9.067, 6.867, 15.299], [0.5, 0.334, 17.284], [5.108, 5.86, 20.623], [1.019, 4.708, 19.699], [6.459, 9.556, 16.468], [2.409, 4.607, 19.08], [8.537, 3.715, 15.431], [3.778, 7.115, 18.546], [0.643, 1.543, 14.252], [0.265, 1.45, 16.265], [8.283, 7.609, 16.307], [4.825, 9.386, 15.604], [6.412, 3.524, 19.864], [10.331, 4.458, 18.724], [0.831, 6.133, 20.272], [2.61, 9.214, 19.758], [8.116, 3.284, 17.131], [7.056, 4.023, 14.693], [10.408, 7.47, 14.932], [5.269, 8.433, 13.991]]}, "structure_after_r2SCAN": {"cell_angstrom": [10.5, 10.5, 31.0], "elements": "O O O O Si O O Si Si Si O O Si O O O O Si Si O O O O O Si Si O Si O O O O O Si Si Si O Si Si Si Si O O O O O O Si O O O O O O O O O O Si Si Si O O Si O O Si O O O Si O O O O O Hf O O Hf O O O O Hf O O O O O O O Hf O Hf O Hf O O Hf O O Hf Hf Hf Hf O Hf Hf O O Hf O O Hf O O O O O O Hf Hf O Hf O O O O O Hf Hf Hf O O Hf O Hf O O Hf O O O O P O O O O O W O O P P O P O O W O W O O W O O O O O O O O", "tags": "101101000001100010010001011001010111111110001101100101011110111010010001211112222122122111112211122211121112211212122121211121121212222212211222111111111111111111111111111111", "positions_angstrom": [[1.743, 6.84, 10.814], [8.428, 9.501, 7.583], [1.189, 2.285, 9.8], [0.48, 9.067, 16.626], [6.46, 1.243, 6.106], [8.407, 7.26, 11.917], [7.334, 5.438, 5.823], [0.918, 10.482, 6.62], [5.293, 10.36, 8.351], [8.407, 6.592, 6.282], [3.147, 2.494, 6.189], [9.31, 4.872, 12.682], [7.279, 8.28, 11.385], [2.041, 4.934, 6.16], [6.105, 4.55, 8.073], [6.341, 0.931, 7.699], [5.351, 10.348, 9.968], [0.314, 2.493, 8.433], [7.405, 8.448, 8.278], [1.667, 9.421, 10.423], [0.814, 1.424, 7.343], [8.409, 8.034, 5.451], [5.873, 8.886, 7.89], [4.874, 5.252, 10.287], [0.693, 5.272, 7.027], [6.377, 0.346, 11.144], [5.499, 1.255, 12.116], [3.574, 0.929, 6.234], [9.287, 2.164, 8.826], [4.977, 2.718, 9.931], [3.861, 0.274, 7.71], [3.021, 1.798, 11.523], [2.281, 0.068, 5.722], [0.392, 9.392, 9.403], [4.644, 7.668, 12.743], [10.126, 4.166, 11.476], [4.621, 3.659, 12.376], [0.564, 6.52, 9.733], [9.059, 1.452, 10.219], [8.061, 5.886, 12.688], [2.002, 8.286, 11.535], [7.872, 6.982, 7.774], [10.147, 10.115, 5.672], [5.003, 0.852, 5.436], [7.155, 9.745, 12.046], [10.222, 7.911, 9.59], [0.218, 3.897, 7.692], [4.518, 2.352, 11.473], [1.083, 8.366, 12.878], [9.927, 5.966, 6.256], [1.153, 6.205, 8.255], [5.84, 7.633, 11.64], [7.592, 0.254, 5.446], [3.492, 8.553, 12.055], [3.555, 4.084, 8.2], [7.519, 1.19, 10.424], [4.226, 6.111, 12.76], [6.732, 5.165, 12.189], [1.505, 2.265, 11.422], [6.264, 4.364, 6.441], [5.123, 5.1, 11.896], [9.904, 0.043, 10.043], [10.171, 5.249, 10.254], [4.898, 4.13, 9.114], [9.405, 2.713, 11.239], [6.743, 2.852, 5.992], [3.355, 4.049, 6.574], [1.152, 3.792, 11.886], [0.94, 9.397, 7.824], [4.732, 4.597, 5.886], [8.635, 9.6, 5.974], [7.566, 8.531, 9.845], [4.0, 8.778, 24.038], [0.707, 1.311, 12.52], [1.431, 0.199, 18.295], [5.434, 7.238, 21.92], [7.869, 3.325, 19.273], [6.768, 0.032, 25.797], [1.471, 8.776, 23.831], [0.228, 1.778, 25.42], [6.768, 7.034, 25.809], [7.736, 5.12, 20.166], [6.768, 3.527, 25.803], [4.325, 3.532, 25.846], [3.204, -0.465, 19.184], [4.325, 7.026, 25.848], [4.004, 1.78, 24.032], [8.28, 1.62, 20.193], [7.983, -0.039, 22.13], [7.492, 3.583, 22.244], [3.218, 1.475, 19.952], [7.94, 6.87, 22.124], [5.473, 1.779, 25.426], [9.247, 8.778, 24.04], [3.953, 3.504, 19.961], [0.425, 2.972, 21.138], [6.802, 1.715, 21.733], [4.326, 0.031, 25.848], [6.72, 5.287, 23.848], [5.472, 8.778, 25.429], [9.498, -0.344, 18.342], [2.551, 7.238, 22.169], [9.17, -0.26, 20.391], [0.223, 5.279, 25.422], [1.945, 1.687, 21.643], [1.328, 8.897, 21.784], [1.826, 0.048, 14.724], [2.885, 7.029, 24.317], [5.468, 5.28, 25.429], [0.434, 0.251, 21.123], [7.414, 9.08, 19.932], [8.132, 7.03, 24.331], [5.427, 0.342, 21.824], [6.718, 8.78, 23.844], [6.487, 5.399, 21.793], [4.002, 5.281, 24.029], [9.581, 3.532, 25.85], [2.615, 8.287, 15.162], [1.522, 7.032, 25.795], [4.715, 8.945, 20.155], [9.248, 5.282, 24.036], [9.252, 6.583, 20.579], [6.242, 9.075, 21.654], [2.674, -0.105, 22.234], [2.888, 3.53, 24.314], [9.152, 2.202, 14.572], [3.172, 3.237, 21.922], [1.475, 1.781, 23.831], [8.932, 7.154, 18.813], [1.522, 3.526, 25.788], [3.821, 7.146, 20.656], [2.89, 0.029, 24.314], [8.136, 3.531, 24.329], [9.582, 0.03, 25.849], [9.251, 1.782, 24.036], [0.227, 8.776, 25.421], [9.97, 8.397, 21.126], [8.139, 0.03, 24.326], [1.522, 0.027, 25.785], [5.937, 6.627, 18.571], [7.279, 8.015, 18.158], [1.472, 5.285, 23.836], [9.579, 7.027, 25.853], [6.724, 1.785, 23.842], [4.538, 0.003, 15.266], [4.604, 6.012, 17.888], [3.649, 9.272, 17.459], [1.322, 2.734, 14.802], [4.664, 4.483, 18.141], [10.035, 9.93, 14.308], [7.924, 6.38, 14.24], [0.918, 8.769, 14.709], [9.232, 5.039, 15.824], [4.551, 6.562, 16.495], [8.95, 6.552, 15.383], [0.234, -0.126, 17.424], [4.665, 5.169, 20.862], [0.567, 4.005, 20.018], [6.177, 8.938, 16.727], [1.954, 3.935, 19.383], [8.325, 3.402, 15.614], [3.443, 6.522, 18.767], [0.513, 1.287, 14.418], [-0.037, 1.011, 16.43], [8.262, 7.336, 16.426], [4.55, 8.921, 15.859], [5.964, 2.81, 20.12], [9.89, 3.742, 19.042], [0.367, 5.42, 20.61], [2.195, 8.573, 20.022], [7.804, 2.91, 17.277], [6.901, 3.764, 14.797], [10.286, 7.105, 14.917], [5.121, 8.14, 14.182]]}, "run_times": ["melt and quench of 2 cells with the learned potential PET-MAD, 64 runs (174 atoms): 2,220 to 6,675 s each on 4 vCPUs (AMD EPYC, Intel Xeon).", "r²SCAN relaxation, 128 runs (174 atoms): 137 to 687 s each on 16 vCPUs (AMD EPYC, Intel Xeon).", "HSE06 single point, 4 runs (174 atoms): 412 to 804 s each on 16 vCPUs (AMD EPYC, Intel Xeon)."]}